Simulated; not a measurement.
{"series": "PFO* → PF* + O*, on the clean faces of conductors", "what_changes": "the face", "about": "These values are gathered from the members' own records, and the series may have further members that aren't given here. A pair of members is compared in the methods that have both. The methods disagree on it if two put it in opposite orders, each by more than any stated margin, and it's otherwise too close to tell if one is within that margin. Signs are counted likewise. A percentage is null where the mean size is within the margin. Agreement between methods doesn't show that they're right.", "quantities": [{"quantity": "the reaction's energy, in eV", "methods_and_checks": ["Plane-wave PAW DFT. rev-vdW-DF2 made the structures and vibrations, from starts that learned potentials proposed, and r²SCAN+rVV10, optB88-vdW and RPBE are single points on those structures. optB88-vdW is close kin to rev-vdW-DF2, so their agreement shows little, and RPBE has no dispersion, so it binds large fragments too weakly. A star marks what is adsorbed. Each fragment is alone in its cell on a clean face, where a film that grows is crowded and rough. Energies are electronic, with no zero-point energy unless they say so. Against 9 binding energies of H, O and small molecules on Ru, Rh and Ir, derived from measurements, the mean absolute error was 0.33 eV (29% of the mean size) in rev-vdW-DF2, 0.49 (43%) in r²SCAN+rVV10, 0.33 (29%) in optB88-vdW and 0.29 (25%) in RPBE. In rev-vdW-DF2, all of them were too strong. RPBE's error is mostly that of NH₃ and two alkanes, which it binds too weakly or not at all. In rev-vdW-DF2, 7 differences between them of over 0.2 eV (0.61 on average) were 25% off, and 100% had the right sign. So rev-vdW-DF2 missed our pass mark (0.2 eV and 25%, with differences under 50% off and 85% right in sign). Trends between faces are barely tested. No measured case had a halogen, a precursor or a large ligand, or was on Mo or a compound."], "members": [{"member": "Co(0001)", "rev-vdW-DF2": -0.28, "r²SCAN+rVV10": -0.05, "optB88-vdW": -0.24, "RPBE": -0.05}, {"member": "Ir(111)", "rev-vdW-DF2": 0.32, "r²SCAN+rVV10": 0.33, "optB88-vdW": 0.38, "RPBE": 0.45}, {"member": "Mo(110)", "rev-vdW-DF2": -1.46, "r²SCAN+rVV10": -1.55, "optB88-vdW": -1.46, "RPBE": -1.46}, {"member": "Pt(111)", "rev-vdW-DF2": 0.69, "r²SCAN+rVV10": 0.59, "optB88-vdW": 0.77, "RPBE": 0.89}, {"member": "Rh(100)", "rev-vdW-DF2": -0.36, "r²SCAN+rVV10": -0.4, "optB88-vdW": -0.28, "RPBE": -0.28}, {"member": "Rh(111)", "rev-vdW-DF2": 0.05, "r²SCAN+rVV10": 0.05, "optB88-vdW": 0.11, "RPBE": 0.19}, {"member": "Rh(211)", "rev-vdW-DF2": -0.46, "r²SCAN+rVV10": -0.46, "optB88-vdW": -0.37, "RPBE": -0.5}, {"member": "Ru(0001)", "rev-vdW-DF2": -0.67, "r²SCAN+rVV10": -0.73, "optB88-vdW": -0.63, "RPBE": -0.51}], "agreement": {"margin": 0.05, "all methods but RPBE": {"on_each_member's_sign": {"agree": 6, "disagree": 0, "too_close_to_tell": 2}, "on_each_pair's_order": {"agree": 27, "disagree": 0, "too_close_to_tell": 1}}, "all methods": {"on_each_member's_sign": {"agree": 6, "disagree": 0, "too_close_to_tell": 2}, "on_each_pair's_order": {"agree": 26, "disagree": 0, "too_close_to_tell": 2}}, "r²SCAN+rVV10 against rev-vdW-DF2": {"on_each_member's_sign": {"agree": 6, "disagree": 0, "too_close_to_tell": 2}, "on_each_pair's_order": {"agree": 28, "disagree": 0}, "mean_difference": -0.00625, "mean_absolute_difference_as_percent_of_the_mean_size": 12.4, "mean_absolute_difference_in_changes_between_members_as_percent_of_their_mean_size": 14.0}, "optB88-vdW against rev-vdW-DF2": {"on_each_member's_sign": {"agree": 7, "disagree": 0, "too_close_to_tell": 1}, "on_each_pair's_order": {"agree": 27, "disagree": 0, "too_close_to_tell": 1}, "mean_difference": 0.0563, "mean_absolute_difference_as_percent_of_the_mean_size": 10.5, "mean_absolute_difference_in_changes_between_members_as_percent_of_their_mean_size": 4.4}, "RPBE against rev-vdW-DF2": {"on_each_member's_sign": {"agree": 6, "disagree": 0, "too_close_to_tell": 2}, "on_each_pair's_order": {"agree": 27, "disagree": 0, "too_close_to_tell": 1}, "mean_difference": 0.113, "mean_absolute_difference_as_percent_of_the_mean_size": 22.8, "mean_absolute_difference_in_changes_between_members_as_percent_of_their_mean_size": 14.5}}}, {"quantity": "the barrier, as the rise from the reactants to the highest of them, the top and the products, in eV", "methods_and_checks": ["Plane-wave PAW DFT. rev-vdW-DF2 made the structures and vibrations, from starts that learned potentials proposed, and r²SCAN+rVV10, optB88-vdW and RPBE are single points on those structures. optB88-vdW is close kin to rev-vdW-DF2, so their agreement shows little, and RPBE has no dispersion, so it binds large fragments too weakly. A star marks what is adsorbed. Each fragment is alone in its cell on a clean face, where a film that grows is crowded and rough. Energies are electronic, with no zero-point energy unless they say so. Against 15 barriers of small molecules on Ru, Rh, Ir and NiAl, derived from measurements (three are those of functionals that match molecular beams, one of them RPBE), the mean absolute error was 0.41 eV (46% of the mean size) in rev-vdW-DF2, 0.50 (55%) in r²SCAN+rVV10, 0.35 (39%) in optB88-vdW and 0.16 (18%) in RPBE. On average rev-vdW-DF2 put the 7 from the gas 0.56 eV (77%) too low, the 5 splittings on the surface 0.29 eV (31%) too low and the 3 recombinations 0.28 eV (22%) too high. In rev-vdW-DF2, 29 differences between them of over 0.2 eV (0.87 on average) were 58% off, and 86% had the right sign. So rev-vdW-DF2 missed our pass mark (0.2 eV and 25%, with differences under 50% off and 85% right in sign). RPBE met it. Trends between faces are barely tested. No measured case had a halogen, a precursor or a large ligand, or was on Mo or a silicide."], "members": [{"member": "Co(0001)", "rev-vdW-DF2": 0.71, "r²SCAN+rVV10": 0.8, "optB88-vdW": 0.76, "RPBE": 0.93}, {"member": "Ir(111)", "rev-vdW-DF2": 1.57, "r²SCAN+rVV10": 1.71, "optB88-vdW": 1.62, "RPBE": 1.69}, {"member": "Mo(110)", "rev-vdW-DF2": 0.42, "r²SCAN+rVV10": 0.48, "optB88-vdW": 0.41, "RPBE": 0.48}, {"member": "Pt(111)", "rev-vdW-DF2": 1.9, "r²SCAN+rVV10": 1.97, "optB88-vdW": 1.97, "RPBE": 2.07}, {"member": "Rh(100)", "rev-vdW-DF2": 1.14, "r²SCAN+rVV10": 1.22, "optB88-vdW": 1.2, "RPBE": 1.17}, {"member": "Rh(111)", "rev-vdW-DF2": 1.29, "r²SCAN+rVV10": 1.4, "optB88-vdW": 1.35, "RPBE": 1.44}, {"member": "Rh(211)", "rev-vdW-DF2": 0.77, "r²SCAN+rVV10": 0.84, "optB88-vdW": 0.82, "RPBE": 0.84}, {"member": "Ru(0001)", "rev-vdW-DF2": 0.96, "r²SCAN+rVV10": 1.08, "optB88-vdW": 1.0, "RPBE": 1.08}], "agreement": {"margin": 0.05, "all methods but RPBE": {"on_each_member's_sign": {"agree": 8, "disagree": 0}, "on_each_pair's_order": {"agree": 27, "disagree": 0, "too_close_to_tell": 1}}, "all methods": {"on_each_member's_sign": {"agree": 8, "disagree": 0}, "on_each_pair's_order": {"agree": 27, "disagree": 1}}, "r²SCAN+rVV10 against rev-vdW-DF2": {"on_each_member's_sign": {"agree": 8, "disagree": 0}, "on_each_pair's_order": {"agree": 27, "disagree": 0, "too_close_to_tell": 1}, "mean_difference": 0.0925, "mean_absolute_difference_as_percent_of_the_mean_size": 8.4, "mean_absolute_difference_in_changes_between_members_as_percent_of_their_mean_size": 5.7}, "optB88-vdW against rev-vdW-DF2": {"on_each_member's_sign": {"agree": 8, "disagree": 0}, "on_each_pair's_order": {"agree": 28, "disagree": 0}, "mean_difference": 0.0463, "mean_absolute_difference_as_percent_of_the_mean_size": 4.5, "mean_absolute_difference_in_changes_between_members_as_percent_of_their_mean_size": 4.2}, "RPBE against rev-vdW-DF2": {"on_each_member's_sign": {"agree": 8, "disagree": 0}, "on_each_pair's_order": {"agree": 27, "disagree": 1}, "mean_difference": 0.117, "mean_absolute_difference_as_percent_of_the_mean_size": 10.7, "mean_absolute_difference_in_changes_between_members_as_percent_of_their_mean_size": 12.9}}}]}